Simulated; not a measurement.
{"material": "amorphous Si₉₄Ca₆ oxynitride with 27% N", "nominal_atomic_percent": {"Ca": 2.21, "N": 17.03, "O": 46.06, "Si": 34.7}, "how_its_cells_were_made": "The learned potential PET-MAD-S 1.6 cooled 6 melts of about 100 atoms (starting temperature 3800 to 4500 K) at 83 to 99 K/ps, with its pressure corrected to DFT's, to 45% of their starting temperature, and then to 300 K in a few ps. VASP, in r²SCAN+rVV10 without spin, then relaxed each glass's atoms and volume at 0 K. Springs kept the hot anions from pairing. So fast a quench leaves more disorder than a real glass has, and the composition may really crystallise or unmix.", "cell": "Number 6 of 6. One cell's values scatter about the glass's.", "atoms_in_the_cell": {"Ca": 2, "N": 16, "O": 44, "Si": 33}, "structure": {"method": "A learned potential's quench, last relaxed in r²SCAN+rVV10 by our DFT code.", "cubic_cell_side_angstrom": 10.814, "positions_angstrom": {"Ca": [[7.15, 5.05, 1.34], [4.05, 5.15, 6.35]], "N": [[7.53, 2.66, 4.13], [9.58, 7.67, 0.73], [8.58, 5.94, 7.29], [6.19, 2.86, 1.6], [3.47, 6.73, 1.89], [1.08, 0.78, 3.53], [3.77, 1.22, 0.5], [9.07, 0.27, 4.42], [7.4, 0.41, 2.33], [5.11, 3.17, 9.98], [3.21, 7.46, 8.37], [10.61, 9.92, 2.3], [2.34, 3.22, 9.93], [6.19, 7.06, 2.24], [3.71, 2.94, 7.36], [0.47, 9.36, 5.13]], "O": [[0.03, 7.45, 3.11], [10.33, 10.16, 10.33], [8.53, 8.74, 3.18], [3.81, 3.89, 1.47], [1.44, 4.82, 1.21], [6.4, 0.99, 6.0], [9.95, 1.69, 9.08], [5.79, 6.6, 7.73], [2.62, 5.14, 3.56], [10.48, 3.8, 10.53], [9.08, 1.59, 0.68], [1.36, 5.7, 9.63], [6.48, 4.98, 3.66], [0.95, 0.98, 6.14], [6.47, 4.62, 6.22], [3.74, 9.89, 9.73], [7.98, 9.79, 0.24], [5.28, 1.2, 3.52], [9.19, 8.43, 6.48], [10.58, 10.27, 7.77], [2.32, 10.04, 1.33], [3.96, 5.12, 8.73], [2.39, 2.76, 5.01], [4.0, 0.66, 5.58], [1.07, 1.46, 0.91], [10.68, 6.58, 5.45], [7.97, 10.61, 7.69], [8.75, 2.04, 6.45], [4.86, 3.26, 4.99], [7.96, 3.42, 10.07], [6.79, 2.2, 8.13], [6.77, 1.05, 10.42], [1.61, 0.68, 9.37], [2.24, 7.54, 4.53], [8.89, 8.52, 9.0], [0.32, 7.11, 7.78], [2.29, 9.77, 7.33], [5.1, 6.92, 10.45], [1.42, 8.56, 9.56], [6.93, 6.98, 5.24], [4.58, 6.65, 4.49], [10.42, 2.69, 4.63], [6.39, 9.87, 4.43], [4.74, 9.16, 1.16]], "Si": [[3.74, 10.28, 0.54], [9.03, 9.42, 7.7], [6.63, 2.49, 9.69], [1.05, 1.91, 4.77], [0.99, 10.23, 6.49], [0.61, 7.71, 4.58], [0.03, 0.35, 9.23], [3.75, 2.3, 5.84], [2.85, 5.07, 1.93], [7.09, 6.12, 6.68], [4.61, 6.61, 8.91], [10.61, 10.46, 3.93], [6.41, 3.8, 4.81], [2.23, 1.65, 10.58], [9.23, 8.91, 10.54], [9.86, 8.36, 2.19], [7.82, 10.13, 3.58], [3.21, 6.67, 3.61], [1.49, 7.07, 8.86], [7.84, 0.49, 0.71], [6.13, 6.6, 3.85], [9.4, 2.64, 10.29], [8.96, 1.96, 4.84], [1.18, 4.37, 10.5], [4.92, 7.51, 1.24], [3.79, 3.49, 8.91], [9.81, 6.89, 6.81], [4.73, 2.7, 0.8], [5.46, 0.35, 4.88], [1.1, 0.15, 1.92], [6.62, 1.85, 2.82], [2.76, 9.09, 8.75], [7.52, 1.24, 7.11]]}}, "density": {"method": "The volume that VASP's r²SCAN+rVV10 gave after the learned potential's quench.", "known_error": "It was 4% from the measured density (root mean square) in 45 oxide glasses and dense films.", "g_per_cm3": 2.54}, "thermal_conductivity": {"method": "Calculated by the harmonic theory of Allen and Feldman, in r²SCAN+rVV10 without spin, by our plane-wave PAW DFT code. That relaxed the cell's atoms again at its volume, to 0.003 eV/Å, and found its force constants by perturbation theory, at 500 eV and Γ. They were interpolated to 4×4×4 wavevectors, with the long-ranged forces of the Born charges. A mode's diffusivity sums its couplings to the others by the heat flux, and we gave that sum's delta function a Gaussian's standard deviation of 1.7 meV, which is four spacings of the lower half of the modes. The modes have Bose–Einstein statistics, and the structure is frozen at every temperature. Anharmonicity, the long free paths of sound waves, any electrons' heat and a film's interfaces are left out.", "known_error": "It usually reads low, and it failed its check on films. For about 55 bulk oxide glasses at room temperature, it gave a median 0.8 of the measured value, and 0.65 to 1.1 for eight in ten. About a quarter of those were measured as diffusivities, which we multiplied by our own heat capacities. For 19 oxide and nitride films the median was 0.8 too, but that range was 0.5 to 1.6, and it predicted the changes between one laboratory's films no better than assuming none. In–Zn and In–Ga–Zn oxides read 0.45 to 0.75, and no oxide of Hf or Zr could be checked. Other temperatures are nearly unchecked, and the cold values can be much lower still, as Si₃N₄'s was at 100 K.", "at_300_k_w_per_m_k": 0.874, "along_x_y_and_z_at_300_k_w_per_m_k": [0.888, 0.731, 1.0], "by_temperature_w_per_m_k": {"100 K": 0.367, "150 K": 0.552, "200 K": 0.691, "250 K": 0.795, "300 K": 0.874, "400 K": 0.985, "500 K": 1.05, "600 K": 1.1}}, "dielectric_response": {"method": "Perturbation theory in r²SCAN+rVV10 by our DFT code, on a shifted 2×2×2 mesh, with the ions' part from the harmonic modes at Γ. One soft mode can dominate that part in a cell.", "known_error": "These weren't themselves checked against measurements. In 356 oxide cells both constants were a median 2% above those of a method in VASP, whose static constant erred by about 25% against measured oxides. That one was 1.6 to 1.8 times too high for five of nine films with much La or Zr, and only 0.4 to 0.6 of the four highest measured constants, those of Nb₂O₅, SrTa₂O₆, LaLuO₃ and a bismuth borate.", "electronic_dielectric_constant": 2.66, "static_dielectric_constant": 5.65, "mean_born_charges_e": {"Ca": 2.35, "N": -2.04, "O": -1.73, "Si": 3.15}}, "run_times": ["r²SCAN+rVV10 relaxation, perturbation theory with a field and Allen–Feldman sums in our DFT code (95 atoms): 411 s on 16 vCPUs (AMD EPYC)."]}